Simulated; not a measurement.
{"formula": "Co2B", "space_group": "I4/mcm", "property": "relaxed structure and ground state", "method": {"name": "r²SCAN+rVV10", "program": "dft", "in_general": "The crystal is relaxed with density functional theory in a plane-wave PAW code, using r²SCAN+rVV10, with spin. That is r²SCAN, a meta-GGA functional, with the nonlocal rVV10 term for dispersion forces. DFT starts from a learned potential's guess (PET-MAD or PET-OMat) where that lies near the starting structure, and from the starting structure too where the guess goes far. A few collinear magnetic orders are tried wherever a moment survives, and the relaxation keeps the starting symmetry unless such an order lowers it. All this is at 0 K, for perfectly ordered crystals, without zero-point energy, spin–orbit coupling or a Hubbard U.", "caveats": ["In our tests, without rVV10, r²SCAN made most magnetic metals' net moments too large, a few by over half. A weak moment can be several times too large, and even a large one may not be real.", "r²SCAN puts the magnetic metals Cr, Fe and Co too low in energy beside many of their compounds, so one that has been made can seem unstable, most of all where that element is among its competing phases. In our tests, the formation energies of CoSb, Co₂P, Zr₂Co, HfCo₂, FeGe, FeSi and Cr₃Si lay about 0.1 to 0.2 eV per atom above measured ones, but those of Pt's alloys with Cr or Fe (CrPt₃, FePt, FePt₃ and Fe₃Pt) lay about as far below."]}, "notes": ["r²SCAN puts the magnetic metals Cr, Fe and Co too low in energy beside many of their compounds, so one that has been made can seem unstable, most of all where that element is among its competing phases. In our tests, the formation energies of CoSb, Co₂P, Zr₂Co, HfCo₂, FeGe, FeSi and Cr₃Si lay about 0.1 to 0.2 eV per atom above measured ones, but those of Pt's alloys with Cr or Fe (CrPt₃, FePt, FePt₃ and Fe₃Pt) lay about as far below.", "In our tests, without rVV10, r²SCAN made most magnetic metals' net moments too large, a few by over half. A weak moment can be several times too large, and even a large one may not be real."], "structure": {"cell": {"a": 4.911, "c": 4.247}, "sites": [["Co", "8h", 0.1686, 0.6686, 0], ["B", "4a", 0, 0, 0.25]], "relaxed_in": "r²SCAN+rVV10", "starting_structure": "a measured one from the Crystallography Open Database", "before_relaxation": {"space_group": "I4/mcm", "cell": {"a": 5.016, "c": 4.22}, "sites": [["Co", "8h", 0.1663, 0.6663, 0], ["B", "4a", 0, 0, 0.25]]}}, "values": {"volume_Å3_per_atom": 8.54, "density_g_per_cm3": 8.34, "formation_energy_eV_per_atom": -0.195, "cohesive_energy_eV_per_atom": 5.62, "band_gap_eV": 0.0, "magnetic_order": "ferromagnetic", "net_spin_moment_μB_per_formula_unit": 2.66, "largest_atomic_spin_moment_μB": 1.42}, "measured": ["Measured at an unlisted temperature: a = 5.016 Å and c = 4.220 Å (Anisotropy in single-crystal refractory compounds, Proceedings of an international symposium 1, 3, 1968; COD 1511063). The relaxed volume is 3.5% smaller. In the measured cell, the relaxed fractional coordinates put every atom within 0.02 Å of its measured place."], "notes_on_the_results": {"notes": ["Relaxed Co₂B: space group I4/mcm, 6 atoms in the primitive cell, 8.54 Å³ per atom, 8.34 g/cm³", "Neighbours: Co has 4 B at 2.11 Å and 11 Co at 2.34 to 2.69 Å. B has 8 Co at 2.11 Å and 2 B at 2.12 Å.", "Formation energy: −0.195 eV per atom, from ferromagnetic fcc Co (space group Fm-3m, lower in r²SCAN+rVV10 than its usual form) and α-rhombohedral B (space group R-3m).", "Cohesive energy: 5.62 eV per atom, from free atoms. The elements' own are Co 4.99, B 6.30. The calculated values leave out spin–orbit coupling.", "Magnetism: ferromagnetic, with a net moment of 2.66 μB per formula unit (μ₀M = 1.210 T). The moments within atomic spheres, whose radii are about 0.4 of each atom's shortest bond and so grow with it, are Co 1.42, B −0.07 μB.", "This is the lowest state found from ten collinear starts. On the structure relaxed from parallel spins, rougher runs with fewer k-points give the states these energies in meV per Co, by the share of Co–Co pairs that are opposed: parallel, 0; none at 2.34 Å, half at 2.41 Å, half at 2.59 Å and none at 2.69 Å, +69; none at 2.34 Å, half at 2.41 Å, none at 2.59 Å and half at 2.69 Å, +80; none at 2.34 Å, half at 2.41 Å, half at 2.59 Å and all at 2.69 Å (0.9 to 1.3 μB on Co), +99; all at 2.34 Å, none at 2.41 Å, half at 2.59 Å and half at 2.69 Å, +137. With each relaxed and with the full k-points, the best other state lies 46 meV per Co higher. The list leaves out further states, from +134 up.", "Band gap (r²SCAN+rVV10): none, so it is a metal. The density of states at the Fermi level, averaged over about 0.1 eV, is 0.41 per eV per atom. Its spin polarisation is 47%, in favour of the minority spin."]}, "run_times": {"this_calculation": ["r²SCAN+rVV10 single point, 9 runs: from 8 s (6 atoms, 192 k-points, spin-polarised) to 26 s (6 atoms, 12×12×12 k-mesh, spin-polarised) on 4 vCPUs (Intel Xeon), summing to 2.2 min.", "r²SCAN+rVV10 single point, 5 runs (spin-polarised): from 5 s (12 atoms, 360 k-points, light settings) to 24 s (24 atoms, 192 k-points, light settings) on 16 vCPUs, summing to 49 s.", "r²SCAN+rVV10 relaxation, 5 runs (spin-polarised): from 6 s (6 atoms, 9×9×9 k-mesh, 7 steps) to 16 s (24 atoms, 192 k-points, 7 steps) on 16 vCPUs, summing to 54 s.", "r²SCAN+rVV10 single point (6 atoms, 9×9×9 k-mesh, spin-polarised, light settings): 4.3 min on 4 vCPUs (Intel Xeon).", "r²SCAN+rVV10 single point with band energies (6 atoms, 12×12×12 k-mesh, bands at 349 k-points, spin-polarised): 9 s on 16 vCPUs (AMD EPYC).", "Together these used 56 vCPU-minutes."]}}